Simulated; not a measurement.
{"formula": "Sn2Te5", "space_group": "C2/m", "property": "relaxed structure and formation energy", "method": {"name": "r²SCAN+rVV10", "program": "dft", "known_error": "On layered crystals in our tests, it missed measured formation enthalpies by 0.08 eV per atom and volumes by 1.9% on average. Its competing phases and elements may have used any of our builds. Put on one zero, their energies agreed within 0.13 meV per atom in nine of ten, but about one magnetic run in fifty ended in another state."}, "notes": ["A learned potential took the relaxation's first steps, and DFT finished it. No distortion of lower symmetry was looked for, except any that an order of spins or orbitals brings, so the crystal may be unstable against one.", "The values with spin–orbit coupling rest on a further run, with no atom moved. All the others leave it out.", "The hull is built from a list of measured and predicted phases of these elements, in the same method. Most of those were relaxed by a learned potential and then loosely by DFT, which in a few left the potential's cell as it was.", "A label such as Te1 counts that element's sites, in the structure's order.", "The formation energy is relative to grey Sn and trigonal Te.", "Our list of phases has no other structure of this formula, so none was compared."], "caution": "Some of these results are doubtful; see the notes after them.", "values": {"formation_energy_eV_per_atom": -0.094, "energy_above_hull_meV_per_atom": 74, "cohesive_energy_eV_per_atom": 2.87, "band_gap_eV": 0.17, "gap_is_direct": false, "least_direct_gap_eV": 0.57, "density_g_per_cm3": 5.93, "volume_Å3_per_atom": 35.0, "magnetic_order": "none", "formation_energy_with_spin_orbit_eV_per_atom": -0.087, "band_gap_with_spin_orbit_eV": 0.12, "least_direct_gap_with_spin_orbit_eV": 0.56, "dimensions_of_bonding": 2, "is_polar": false, "nearest_neighbours_Å": {"Sn–Te": 2.84, "Te–Te": 2.88}, "neighbours": {"Sn": "6 Te (3 at 2.84 to 2.97 and 3 at 3.40 to 3.59 Å) [1 more Te at 4.24 Å]", "Te1": "4 Te at 3.06 Å and 4 Sn at 3.59 Å", "Te2": "1 Te at 2.88 Å and 3 Sn (2 at 2.97 and 1 at 3.40 Å)", "Te3": "1 Sn at 2.84 Å and 2 Te at 3.06 Å"}, "shortest_distances_of_other_pairs_Å": {"Sn–Sn": 3.75}, "lowest_mixture_of_other_formulas": [{"formula": "Sn3Te4", "space_group": "R-3m", "share_of_atoms": 0.667, "formation_energy_eV_per_atom": -0.252, "structure_is_from": "Alexandria"}, {"formula": "Te", "share_of_atoms": 0.333}], "energy_above_that_mixture_meV_per_atom": 74}, "structure": {"cell": {"a": 14.419, "b": 4.288, "c": 9.673, "beta": 124.97}, "sites": [["Sn", "4i", 0.3779, 0, 0.6386], ["Te", "2a", 0, 0, 0], ["Te", "4i", 0.1191, 0, 0.5709], ["Te", "4i", 0.3899, 0, 0.0872]], "relaxed_in": "r²SCAN+rVV10", "before_relaxation": {"source": "a calculated one from the Alexandria database", "space_group": "C2/m", "cell": {"a": 14.468, "b": 4.349, "c": 9.782, "beta": 123.33}, "sites": [["Sn", "4i", 0.3767, 0, 0.6416], ["Te", "2a", 0, 0, 0], ["Te", "4i", 0.1178, 0, 0.567], ["Te", "4i", 0.3942, 0, 0.0942]]}}, "notes_on_the_results": {"notes": ["With a gap as narrow as this crystal's, r²SCAN+rVV10 can put the wrong valley lowest, as it does in Ge.", "Through its 6 Te, Sn shares edges with 5 Sn, and corners with 2 Sn (Sn–Te–Sn 180°).", "The strongest bonds, judged by their lengths, form layers, and the shortest contact between those is Sn–Te at 3.40 Å.", "No moments survive from a start with parallel spins.", "The band gap is indirect, from the zone-boundary point k = (0, 0, 0.5) to the zone-boundary point k = (1, 0, 0). The least direct gap lies at the zone-boundary point k = (0, 0, 0.5). Here k is in the reciprocal axes of the conventional cell.", "In r²SCAN+rVV10, a gap as narrow as this crystal's is often half the real one, or less."]}, "run_times": {"relaxation_and_ground_state": ["The learned potential PET-MAD, first guess at the structure, which DFT may not use (7 atoms): 13 s on 4 vCPUs (AMD EPYC).", "r²SCAN+rVV10 single point, 2 runs (7 atoms): 8 s (60 k-points) and 9 s (40 k-points, spin-polarised) on 4 vCPUs (AMD EPYC).", "r²SCAN+rVV10 relaxation, 2 runs (7 atoms): 16 s (81 k-points, 10 steps) and 16 s (180 k-points, 8 steps) on 16 vCPUs (AMD EPYC).", "r²SCAN+rVV10 single point with band energies (7 atoms, 108 k-points, bands at 169 k-points): 14 s on 16 vCPUs (AMD EPYC).", "r²SCAN+rVV10 single point with band energies (7 atoms, 108 k-points, bands at 21 k-points): 14 s on 4 vCPUs (AMD EPYC).", "r²SCAN+rVV10+SOC single point with band energies (7 atoms, 60 k-points, bands at 12 k-points): 10 s on 16 vCPUs (AMD EPYC).", "Together these used 18 vCPU-minutes."]}}